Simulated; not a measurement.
{"formula": "Ir8In", "space_group": "I4/mmm", "property": "electric field gradients and quadrupole couplings", "method": {"name": "r²SCAN", "program": "dft", "known_error": "These runs use's own PAW data, which differ from the ground state's."}, "notes": ["The gradients are for atoms at rest. Vzz is the tensor's principal value of largest size. A coupling is the size of eQVzz/h, for the isotope's tabulated quadrupole moment Q (Stone, IAEA, INDC(NDS)-0833, 2021). A site's number counts its element's sites in the structure's order.", "Spin–orbit coupling is left out, which can move the gradients at and beside Ir and In. In our tests it moved some heavy elements' by next to nothing, and Bi's in Bi₂Se₃ by over half."], "caution": "Some of these results are doubtful; see the notes after them.", "values": {"sites": {"Ir1": {"Vzz_1e21_V_per_m2": -4.5, "asymmetry": 0.63, "Vzz_axis": "at right angles to c", "isotope": "191Ir", "quadrupole_coupling_size_MHz": 88.7, "highest_NQR_line_MHz": 47.2}, "Ir2": {"Vzz_1e21_V_per_m2": 3.78, "asymmetry": 0.82, "Vzz_axis": "at right angles to c (towards a neighbouring Ir)", "isotope": "191Ir", "quadrupole_coupling_size_MHz": 74.5, "highest_NQR_line_MHz": 41.2}, "In": {"Vzz_1e21_V_per_m2": 2.62, "asymmetry": 0.0, "isotope": "115In", "quadrupole_coupling_size_MHz": 48.9, "highest_NQR_line_MHz": 8.15}}}, "structure": {"cell": {"a": 8.27, "c": 3.898}, "sites": [["Ir", "8h", 0.3253, 0.3253, 0], ["Ir", "8i", 0.3355, 0, 0], ["In", "2a", 0, 0, 0]], "relaxed_in": "r²SCAN", "starting_structure": "a calculated one from the Alexandria database"}, "ground_state": {"method": "r²SCAN", "program": "dft", "energy_above_hull_meV_per_atom": 121, "magnetic_order": "none"}, "notes_on_the_results": {"notes": ["By Löwdin's projections in the DFT code, Ir1's d orbitals hold 7.91 electrons, and dxy + dx²−y² − (dxz + dyz)/2 − dz² is +0.03, with z along the axis of Vzz; Ir2's d orbitals hold 7.89 electrons, and dxy + dx²−y² − (dxz + dyz)/2 − dz² is +0.12, with z along the axis of Vzz. These counts move charge from anions to cations, so they compare only between sites with like neighbours, and to about 0.03 electron. A positive imbalance makes Vzz more positive, but uneven p orbitals, which aren't counted, often outweigh it.", "The gradient at Ir1 and Ir2 is less sure than the known error says.", "At In, a coarser mesh of k-points may change the gradient by up to a quarter, or by 0.04 × 10²¹ V/m² where it is small.", "Where the asymmetry is near 1, Vzz's sign and axis say little."]}, "run_times": {"this_property": ["r²SCAN single point with electric field gradients (9 atoms, 3,000 k-points): 1.8 min on 4 vCPUs (Intel Xeon).", "r²SCAN single point with electric field gradients on a coarser k-mesh as a check (9 atoms, 1,440 k-points): 56 s on 4 vCPUs (Intel Xeon).", "r²SCAN single point (9 atoms, 648 k-points): 29 s on 4 vCPUs (Intel Xeon).", "Together these used 13 vCPU-minutes."]}}